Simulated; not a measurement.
{"formula": "Mg14NbSb", "space_group": "Amm2", "property": "electric field gradients and quadrupole couplings", "method": {"name": "r²SCAN", "program": "dft", "known_error": "In our tests on 74 crystals, none a known magnet or with a U, 83 quadrupole couplings lay typically 10% from the measured ones, but small ones can be far off, and in four salts with nearly degenerate d orbitals Fe's Mössbauer splittings were mostly 1.6 to 3 times too large."}, "notes": ["The gradients are for atoms at rest. Vzz is the tensor's principal value of largest size. A coupling is the size of eQVzz/h, for the isotope's tabulated quadrupole moment Q (Stone, IAEA, INDC(NDS)-0833, 2021). A site's number counts its element's sites in the structure's order.", "Spin–orbit coupling is left out, which can move the gradients at and beside Sb. In our tests it moved some heavy elements' by next to nothing, and Bi's in Bi₂Se₃ by over half.", "The gradients are those of the magnetic state, whose order, uneven filling of the orbitals or slight distortion can give a site a gradient or an asymmetry that the structure's symmetry forbids. Where it makes a site's atoms differ, the largest is given. An NQR line leaves out the hyperfine field of that order, which would split it.", "The remaining notes are on the crystal's structure and ground state.", "r²SCAN can give a metal moments that are too large, or that the real one lacks, and can choose the wrong order."], "caution": "Some of these results are doubtful; see the notes after them.", "values": {"sites": {"Mg1": {"Vzz_1e21_V_per_m2": 0.38, "asymmetry": 0.18, "isotope": "25Mg", "quadrupole_coupling_size_MHz": 1.81, "highest_NQR_line_MHz": 0.54}, "Mg2": {"Vzz_1e21_V_per_m2": 0.18, "asymmetry": 0.16, "isotope": "25Mg", "quadrupole_coupling_size_MHz": 0.89, "highest_NQR_line_MHz": 0.266}, "Mg3": {"Vzz_1e21_V_per_m2": 0.36, "asymmetry": 0.37, "isotope": "25Mg", "quadrupole_coupling_size_MHz": 1.73, "highest_NQR_line_MHz": 0.505}, "Mg4": {"Vzz_1e21_V_per_m2": -0.61, "asymmetry": 0.07, "isotope": "25Mg", "quadrupole_coupling_size_MHz": 2.93, "highest_NQR_line_MHz": 0.877}, "Mg5": {"Vzz_1e21_V_per_m2": 0.2, "asymmetry": 0.08, "isotope": "25Mg", "quadrupole_coupling_size_MHz": 0.943, "highest_NQR_line_MHz": 0.283}, "Mg6": {"Vzz_1e21_V_per_m2": -1.59, "asymmetry": 0.6, "isotope": "25Mg", "quadrupole_coupling_size_MHz": 7.65, "highest_NQR_line_MHz": 2.16}, "Mg7": {"Vzz_1e21_V_per_m2": -0.82, "asymmetry": 0.51, "isotope": "25Mg", "quadrupole_coupling_size_MHz": 3.95, "highest_NQR_line_MHz": 1.13}, "Nb": {"Vzz_1e21_V_per_m2": 5.81, "asymmetry": 0.08, "isotope": "93Nb", "quadrupole_coupling_size_MHz": 45.0, "highest_NQR_line_MHz": 7.49}, "Sb": {"Vzz_1e21_V_per_m2": 9.4, "asymmetry": 0.25, "Vzz_axis": "along a", "isotope": "121Sb", "quadrupole_coupling_size_MHz": 123, "highest_NQR_line_MHz": 36.6}}}, "structure": {"cell": {"a": 10.281, "b": 6.239, "c": 10.948}, "sites": [["Mg", "2a", 0, 0, -0.0003], ["Mg", "2a", 0, 0, 0.5], ["Mg", "4c", 0.2483, 0, 0.667], ["Mg", "4c", 0.2528, 0, 0.1621], ["Mg", "4d", 0, 0.2495, 0.2505], ["Mg", "4e", 0.5, 0.2478, 0.2486], ["Mg", "8f", 0.2535, 0.2456, 0.9158], ["Nb", "2b", 0.5, 0, 0.9984], ["Sb", "2b", 0.5, 0, 0.5024]], "relaxed_in": "r²SCAN", "starting_structure": "a calculated one from the Alexandria database"}, "ground_state": {"method": "r²SCAN", "program": "dft", "energy_above_hull_meV_per_atom": 113, "magnetic_order": "antiferromagnetic"}, "notes_on_the_results": {"notes": ["By Löwdin's projections, Sb's p orbital along the axis of Vzz holds 1.50 electrons, and the two across it 1.49 each on average. These counts move charge from anions to cations, so they compare only between sites with like neighbours, and to about 0.03 electron. In our tests an imbalance of under 0.2 electron followed the gradient poorly.", "At Mg1, Mg2, Mg3, Mg4, Mg5, Mg6, Mg7 and Nb, a coarser mesh of k-points may change the gradient by up to a quarter, or by 0.04 × 10²¹ V/m² where it is small.", "The remaining notes are on the crystal's structure and ground state.", "Another structure of this formula, one from the Materials Project in space group P-6m2, lies 7 meV per atom below the crystal."]}, "run_times": {"this_property": ["r²SCAN single point with electric field gradients, 2 runs (32 atoms, spin-polarised): 2.8 min (80 k-points) and 4.5 min (160 k-points) on 16 vCPUs (Intel Xeon).", "r²SCAN single point (32 atoms, 384 k-points, spin-polarised): 3.2 min on 16 vCPUs (AMD EPYC).", "Together these used 2.8 vCPU-hours."]}}